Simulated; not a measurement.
{"formula": "Rb4SnS4", "space_group": "P-43n", "property": "band gap", "method": {"name": "HSE06, without phonons or spin–orbit coupling, but for the values that name the coupling", "program": "dft", "known_error": "In our tests on 150 semiconductors to which it gave 1 to 4 eV, HSE06 missed the measured gap by 0.3 eV on average, and was up to about 1 eV too narrow in ionic ones."}, "notes": ["The change that spin–orbit coupling makes to the gap is from HSE06 made self-consistent with it."], "caution": "The crystal's structure or ground state is in some doubt; see the notes after the results.", "structure": {"cell": {"a": 13.425}, "sites": [["Rb", "8e", 0.1534, 0.1534, 0.1534], ["Rb", "24i", 0.085, 0.3475, 0.8629], ["Sn", "2a", 0, 0, 0], ["Sn", "6c", 0.25, 0.5, 0], ["S", "8e", 0.3971, 0.3971, 0.3971], ["S", "24i", 0.0994, 0.3474, 0.612]], "relaxed_in": "r²SCAN+rVV10", "starting_structure": "a measured one from the Crystallography Open Database"}, "values": {"band_gap_eV": 3.67, "gap_type": "direct", "valence_top_at": "Γ", "conduction_bottom_at": "Γ", "least_direct_gap_eV": 3.67, "band_gap_with_spin_orbit_eV": 3.66, "least_direct_gap_with_spin_orbit_eV": 3.66}, "ground_state": {"method": "r²SCAN+rVV10", "program": "dft", "energy_above_hull_meV_per_atom": 0, "band_gap_eV": 3.0, "band_gap_with_spin_orbit_eV": 3.0, "magnetic_order": "none"}, "notes_on_the_results": {"notes": ["The remaining notes are on the crystal's structure and ground state.", "Learned potentials relaxed some other structures of this formula and put them higher, and DFT didn't calculate them, so one may still be lower."]}, "run_times": {"this_property": ["HSE06 single point (72 atoms, 4 k-points): 90 s on 32 vCPUs (Intel Xeon).", "HSE06+SOC single point (72 atoms, 4 k-points): 4.8 min on 32 vCPUs (Intel Xeon).", "Together these used 3.3 vCPU-hours."]}}